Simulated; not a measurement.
{"title": "A matched pair for the selective deposition of Mo: Mo(CO)₆, with no inhibitor, on Mo(110) and on methylated SiO₂", "precursor": "Mo(CO)₆ [hexacarbonylmolybdenum]", "co-reactant": "H₂ [hydrogen]", "series": ["Selective deposition: each precursor, with no inhibitor, on two surfaces. The first is bare Mo(110), and the second is amorphous SiO₂ with 4.1 Si–CH₃ per nm²", "Selective deposition: Mo(CO)₆ [hexacarbonylmolybdenum], with no inhibitor, on two surfaces. The first is bare Mo(110), and the second is each member in turn"], "method": "Plane-wave PAW DFT, on periodic slabs. Learned potentials quenched any glass and proposed the poses and paths, and r²SCAN+rVV10 refined the lowest, so it gives the structures, bond lengths and charges. The other functionals' energies are single points on those structures, with hybrids only where the slab has a gap. A lower pose or path may exist, and only a few sorts of first reaction were searched.", "known_errors": "Such calculations failed our test of whether they predict a measured selectivity. A kinetic rule, which we fixed beforehand, turned their energies into a call of growth on one surface, on the other, or with no selectivity. It was right for 22 of 50 published cases (44%), where always saying “no selectivity” is right for 25. Of the 25 selective cases it got 6 and had 3 backwards, and it called 9 of the other 25 selective. Where all the functionals agreed it was right for 19 of 38. On 24 further cases it got 11, as does that same guess. This tests the slabs, the energies and that rule together, and says nothing of any one energy's accuracy. The simpler comparisons of rates that are given here weren't tested themselves, and neither they nor the methods' agreement should be read as a forecast of whether or where a film grows. Each surface is one small, ideal patch, which is taken to stay as it is. A rate is that of the most reactive site that was found, however scarce, so a face with few such sites can seem as reactive as one with many. Steps, grain boundaries, dirt, later reactions, the precursor's decomposition in the gas and the growth of nuclei are left out, so a ratio of first steps' rates isn't a film's selectivity. This method's transition states missed our check against measurements: r²SCAN+rVV10 put 18 of 19, mostly of small molecules on silicon and metals, lower against the gas than experiments do, and was off by 0.38 eV on average (76% of their mean size, or 3.7 decades in a rate at 250 °C), and rev-vdW-DF2 by 0.30 eV (59%). A second check judged r²SCAN+rVV10's mean errors by pass marks that we fixed beforehand. Its measurements are mostly of small molecules, and its desorptions mostly of weakly bound ones, near 200 K. The 55 free-energy barriers to desorption from metals were 22% off, mostly too high, which passes, but is no better than guessing one value for all (rev-vdW-DF2 was 30% off, mostly too low, and misses). Without Au and Ag r²SCAN+rVV10's error is 32%, which would miss. The 31 on bare oxides and graphite were 18% off, which passes (rev-vdW-DF2 was 29% off, and misses). The 20 prefactors of desorption were 1.5 decades off, mostly too high, which only just passes, but is no better than guessing one value for all. The 16 free-energy barriers to a first reaction on metals were 26% off, mostly too low, which misses (rev-vdW-DF2 was 26% off, mostly too low, and misses). The 14 free-energy barriers to a layer's decomposition on metals were 51% off, mostly too high, which misses, and is no better than guessing one value for all (rev-vdW-DF2 was 50% off, and misses). The worst was four times too high, in a perfect layer that left its fragments no free site, and 3 more layers gave no value. The 10 chances that a precursor reacts at a collision were 4.2 decades off, too high in 8, which misses, and is no better than guessing one value for all (rev-vdW-DF2 was 4.0 decades off, too high in 8, and misses). About half of those references are our estimates from the dose that saturates a face, whereas the calculation is for its best site. The 12 chances that H₂ or CH₄ reacts at a collision with a metal were 1.6 decades off, too high in 12, which passes (rev-vdW-DF2 was 1.0 decades off, too high in 10, and passes). The 43 full layers' densities were 27% off, which misses. On metals the outcome was right for 42 of 43 molecules that react on heating, and 18 of 27 that leave whole, which misses. Another 5 of its slowest cases hadn't ended. No rate was checked for a precursor of Mo, Ru or Hf, on a native oxide, or for any precursor on a layer. The methylated SiO₂ slab may not be in its lowest form. ", "definitions": "Energies are electronic ones, in eV, with no zero-point term. A binding energy, a top and a reaction energy count from the surface and the molecule apart, and are negative where they lie lower. A reaction's top is its highest saddle, or what stands in for one, and its products may lie higher still. Its barrier is that top above the whole molecule's bound state, as it's given. No barrier was searched between that state and the gas or a path's start, so the desorption barrier is taken as the binding's size. A reaction's values are those of the site where its path was followed, and its product may lie lower at another. A table of the fastest reaction's rates takes each method's own fastest at each temperature. A star marks what is bound to the surface, and ·H a molecule or ligand that has taken up a hydrogen.", "rates": {"about": "Rates are by transition-state theory, from each named method's energies on r²SCAN+rVV10's structures, with a value for each temperature. The spread is the range of the methods' logarithms. rev-vdW-DF2 and optB88-vdW are close kin, so their agreement shows little. Gases are ideal, with their translation, rigid rotation, symmetry number and spin. Calculated vibrations are r²SCAN+rVV10's harmonic ones, of the whole molecule and of the surface's light atoms that it engages. A small imaginary one counts as real, and any under 50 cm⁻¹ is raised to that. Estimated vibrations come from a rule of ours, which turns a gas's rigid motions into soft vibrations and is fitted to calculated ones, so their prefactors are only typical ones. On 919 calculated states, most of them outside that fit, it misses the free energy's thermal part by 12% on average (about 13-fold in a rate at 280 °C), and by far more with bulky ligands, so it's shifted to match a like calculated state where there is one. Every site is taken to cover 0.2 nm², to match the calculated one, to ignore its neighbours and to trap each molecule that strikes it while it's empty. Desorption follows from that by detailed balance. “At once” marks a constant over kT/h, about 10¹³ s⁻¹, where this theory fails and no spread is given. A reaction's rate is how fast an unreacted site is converted for good, if that were its only reaction. A product can fall back until its by-product leaves, or until a further step uses it up, which is assumed to take a second. Only the time that a site spends unreacted is counted, so a rate can exceed that step's. An H atom that splits off an arriving molecule on a metal is assumed not to return. The rate includes the wait for a molecule, so it can't exceed the collisions, and methods that all reach that limit may still differ on the barrier. Tunnelling, other conformers and a weakly bound molecule's free gliding are left out, so the spread isn't the whole error. These are single steps on an ideal face, and not rates of growth.", "celsius": [150, 250, 350], "pressures_Pa": {"precursor": 10, "co-reactant": 100}}, "surfaces": {"Mo(110)": {"is": "bare Mo(110)", "work_function_eV": {"r²SCAN+rVV10": 4.74}}, "methylated SiO₂": {"is": "amorphous SiO₂ with 4.1 Si–CH₃ per nm²", "note": "This is one patch of 1.5 nm² of one glass, whose sites differ from each other and from other patches'. It has strained small rings, and hollows about 5 Å deep. Its CH₃ are crowded, so taking one off can also release strain.", "slab's_band_edges_from_the_vacuum_eV": {"r²SCAN+rVV10": {"highest_filled": -7.25, "lowest_empty": -1.11}, "HSE06-D3(BJ)": {"highest_filled": -7.93, "lowest_empty": -0.94}}}}, "precursor_on_the_clean_surfaces": {"Mo(110)": {"cell": "1.12 nm², 64 atoms before the gas, 3×3 k-points and 540 eV", "doubts": ["Some of these results are doubtful; see the notes after them."], "whole_molecule": {"held_by": "9 bonds between its C and the face's Mo, 4 bonds between its Mo and the face's Mo and 5 bonds between its O and the face's Mo", "shortest_distances_Å": {"its C to the face's Mo": 2.02, "its Mo to the face's Mo": 2.69, "its O to the face's Mo": 2.12}, "its_most_stretched_bond": "Mo–C, by 22%", "bader_charge_of_the_bound_molecule_e": -3.18, "binding_energy_eV": {"r²SCAN+rVV10": -5.35, "rev-vdW-DF2": -4.77, "optB88-vdW": -4.51, "spread": "0.84 eV (16%)"}, "vibrations": "calculated", "desorption": {"log10_prefactor_per_second_at_250_C": 20.0, "log10_rate_constant_per_second": {"r²SCAN+rVV10": [-44.3, -32.0, -23.7], "rev-vdW-DF2": [-37.4, -26.4, -19.0], "optB88-vdW": [-34.3, -23.9, -16.9], "spread": [10.0, 8.1, 6.8]}}}, "fastest_reaction_by_r²SCAN+rVV10_at_250_C": {"equation": "Mo(CO)₆ → Mo(CO)₅* + CO*", "doubts": ["Some of these results are doubtful; see the notes after them."], "sort": "scission of its Mo–CO bond", "lengths_at_its_top_Å": {"Mo–C, parting": 2.7}, "bader_charge_of_the_gas's_atoms_at_its_end_e": -3.06, "barrier_eV": {"r²SCAN+rVV10": 0.04, "rev-vdW-DF2": 0.15, "optB88-vdW": 0.19, "spread": "0.15 eV"}, "top_eV": {"r²SCAN+rVV10": -5.31, "rev-vdW-DF2": -4.62, "optB88-vdW": -4.32, "spread": "0.99 eV (19%)"}, "reaction_energy_eV": {"r²SCAN+rVV10": -5.92, "rev-vdW-DF2": -5.3, "optB88-vdW": -5.03, "spread": "0.89 eV (15%)"}, "vibrations": "calculated", "log10_prefactor_per_second_at_250_C": 12.5, "notes_on_the_results": {"doubts": ["One of its bonds parts where no saddle was located, so its saddle is that of another stage.", "Its reaction energy is that of a lower form of the product, to which no way was calculated."]}}, "log10_rate_of_the_fastest_reaction_per_site_per_second": {"r²SCAN+rVV10": [4.2, 4.1, 4.1], "rev-vdW-DF2": [4.2, 4.1, 4.1], "optB88-vdW": [4.2, 4.1, 4.1], "spread": [0.0, 0.0, 0.0]}, "notes_on_the_results": {"doubts": ["The bound molecule has a bond far longer than in the gas (Mo–C, by 22%), so it's only loosely called whole."]}}, "methylated SiO₂": {"cell": "1.45 nm², 113 atoms before the gas, 1×1 k-points and 540 eV", "whole_molecule": {"held_by": "no bond or hydrogen bond, going by distances", "shortest_distances_Å": {"its O to the face's Si": 3.49}, "bader_charge_of_the_bound_molecule_e": -0.02, "binding_energy_eV": {"r²SCAN+rVV10": -0.55, "rev-vdW-DF2": -0.46, "optB88-vdW": -0.7, "HSE06-D3(BJ)": -0.66, "ωB97M-V": -0.59, "spread": "0.24 eV (44%)"}, "vibrations": "calculated", "desorption": {"log10_prefactor_per_second_at_250_C": 16.7, "log10_rate_constant_per_second": {"r²SCAN+rVV10": [11.5, 12.5, "at once"], "rev-vdW-DF2": [12.6, "at once", "at once"], "optB88-vdW": [9.7, 11.0, 11.9], "HSE06-D3(BJ)": [10.2, 11.5, 12.3], "ωB97M-V": [11.0, 12.1, 12.8], "spread": [2.9, null, null]}}}, "fastest_reaction_by_r²SCAN+rVV10_at_250_C": {"equation": "Mo(CO)₆ → Mo(CO)₅* + CO", "sort": "loss of its CO to the gas", "lengths_at_its_top_Å": {"Mo–C, parting": 3.12, "Mo–O, forming": 2.89}, "barrier_eV": {"r²SCAN+rVV10": 1.37, "rev-vdW-DF2": 1.36, "optB88-vdW": 1.3, "HSE06-D3(BJ)": 1.34, "ωB97M-V": 1.24, "spread": "0.13 eV (9%)"}, "top_eV": {"r²SCAN+rVV10": 0.81, "rev-vdW-DF2": 0.9, "optB88-vdW": 0.59, "HSE06-D3(BJ)": 0.68, "ωB97M-V": 0.65, "spread": "0.31 eV (38%)"}, "reaction_energy_with_the_by_product_in_the_gas_eV": {"r²SCAN+rVV10": 0.71, "rev-vdW-DF2": 0.79, "optB88-vdW": 0.57, "HSE06-D3(BJ)": 0.58, "ωB97M-V": 0.51, "spread": "0.28 eV (39%)"}, "desorption_barrier_of_the_by_product_eV": {"r²SCAN+rVV10": 0.19, "rev-vdW-DF2": 0.18, "optB88-vdW": 0.28, "HSE06-D3(BJ)": 0.22, "ωB97M-V": 0.2, "spread": "0.10 eV (53%)"}, "vibrations": "calculated", "log10_prefactor_per_second_at_250_C": 13.7}, "log10_rate_of_the_fastest_reaction_per_site_per_second": {"r²SCAN+rVV10": [-9.6, -7.6, -6.3], "rev-vdW-DF2": [-10.6, -8.4, -6.9], "optB88-vdW": [-7.0, -5.5, -4.4], "HSE06-D3(BJ)": [-8.0, -6.3, -5.1], "ωB97M-V": [-7.7, -6.1, -4.9], "spread": [3.6, 2.9, 2.5]}, "other_reactions": [{"equation": "Mo(CO)₆ → MoC₆O₆(CH₃)*, with what it took from the face in brackets", "r²SCAN+rVV10": {"top_eV": 2.97, "reaction_energy_eV": 0.04}}]}}, "co_reactant_on_the_clean_surface": {"Mo(110)": {"cell": "1.12 nm², 64 atoms before the gas, 3×3 k-points and 510 eV", "whole_molecule": {"held_by": "2 bonds between its H and the face's Mo", "shortest_distances_Å": {"its H to the face's Mo": 1.88}, "its_most_stretched_bond": "H–H, by 17%", "bader_charge_of_the_bound_molecule_e": -0.17, "binding_energy_eV": {"r²SCAN+rVV10": -0.5, "rev-vdW-DF2": -0.4, "optB88-vdW": -0.35, "spread": "0.15 eV (30%)"}, "vibrations": "calculated", "desorption": {"log10_prefactor_per_second_at_250_C": 14.5, "log10_rate_constant_per_second": {"r²SCAN+rVV10": [9.2, 10.2, 10.9], "rev-vdW-DF2": [10.3, 11.1, 11.7], "optB88-vdW": [10.9, 11.6, 12.1], "spread": [1.7, 1.4, 1.2]}}}, "fastest_reaction_by_r²SCAN+rVV10_at_250_C": {"equation": "H₂ → H* + H*", "sort": "scission of its H–H bond", "lengths_at_its_top_Å": {"H–H, parting": 1.06}, "bader_charge_of_the_gas's_atoms_at_its_end_e": -0.98, "barrier_eV": {"r²SCAN+rVV10": 0.05, "rev-vdW-DF2": 0.07, "optB88-vdW": 0.08, "spread": "0.03 eV"}, "top_eV": {"r²SCAN+rVV10": -0.45, "rev-vdW-DF2": -0.34, "optB88-vdW": -0.27, "spread": "0.18 eV (40%)"}, "reaction_energy_eV": {"r²SCAN+rVV10": -1.62, "rev-vdW-DF2": -1.41, "optB88-vdW": -1.33, "spread": "0.29 eV (18%)"}, "vibrations": "calculated"}, "log10_rate_of_the_fastest_reaction_per_site_per_second": {"r²SCAN+rVV10": [6.3, 6.2, 6.2], "rev-vdW-DF2": [6.3, 6.2, 6.1], "optB88-vdW": [6.2, 6.2, 6.1], "spread": [0.1, 0.0, 0.1]}}}, "comparison": {"about": "These are calculated steps on ideal slabs, and no forecast of whether or where a film grows, even where the methods agree. A rule that we built on such steps called 22 of 50 published cases of selective deposition rightly (44%), where always saying “no selectivity” gets 25. What follows comes from the same states as the rates above. The precursor's uptake is how often an empty site gains it for at least a second. Where the bound molecule stays that long, every collision is assumed to count, less any that a calculated saddle before that state turns back. Otherwise it's the collisions times the chance of its likeliest reaction that leaves its central atom there. It has a range where a product can fall back or carry that atom off, or where the whole molecule, if it ignored its neighbours, would fill most sites but leaves within a second, as the further step that uses that state up takes a second or no time. Where r²SCAN+rVV10 has a by-product leave within that second, its calculated exit is the further step, and gives no range.", "log10_of_the_precursor's_uptake_on_Mo(110)_over_that_on_methylated SiO₂": {"r²SCAN+rVV10": [13.8, 11.8, 10.4], "rev-vdW-DF2": [14.8, 12.6, 11.0], "optB88-vdW": [11.2, 9.6, 8.6], "spread": [3.6, 3.0, 2.4]}, "at_250_C": "By r²SCAN+rVV10, on Mo(110) the precursor binds by 5.4 eV and stays, and is assumed to be taken up at every collision, which is an upper limit, as any barrier on its way in is left out. On Mo(110) its bound state already has a bond far longer than in the gas, and so is partly reacted. On methylated SiO₂ the precursor is taken up by reacting (Mo(CO)₆ → Mo(CO)₅* + CO), at about 10^-8 s⁻¹. Its calculated uptake is at least tenfold faster on Mo(110) by all 3 methods."}, "run_times": {"about": "Measured hours of all the calculations that this pair draws on, most of which other records share. A card is a GPU.", "programs": ["dft", "dft", "PET-MAD-S 1.6.0", "dft-python", "simple-dftd3 1.7"], "r²SCAN+rVV10": {"core_hours": 227.32}, "rev-vdW-DF2": {"core_hours": 17.98}, "optB88-vdW": {"core_hours": 15.71}, "HSE06-D3(BJ)": {"core_hours": 13.77}, "ωB97M-V": {"core_hours": 49.26, "card_hours": 0.01}, "searches, and other runs": {"core_hours": 83.21, "card_hours": 0.04}}}